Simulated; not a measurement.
{"formula": "Pt5CuSi", "space_group": "P4/mmm", "property": "plasma frequency and Fermi velocity", "method": {"name": "r²SCAN", "program": "The DFT code and BoltzTraP2 26.3.1", "known_error": "In our tests on 28 metals, its plasma frequencies missed the measured ones by 13% in the median and were mostly too high, most of all in the magnets Fe and FeSn, at 1.7 and 2.6 times the measured."}, "notes": ["BoltzTraP2 interpolated the bands from 3240 irreducible k-points. The sums over the Fermi surface are at 300 K, without spin–orbit coupling. The plasma frequency is Drude's, unscreened. All electrons are taken to have one mean free path λ, which isn't calculated. Correlations that make electrons heavier are left out."], "structure": {"cell": {"a": 3.875, "c": 6.978}, "sites": [["Pt", "1a", 0, 0, 0], ["Pt", "4i", 0, 0.5, 0.2873], ["Cu", "1c", 0.5, 0.5, 0], ["Si", "1b", 0, 0, 0.5]], "relaxed_in": "r²SCAN", "starting_structure": "a calculated one from the Alexandria database"}, "values": {"plasma_frequency_eV": 5.89, "rms_fermi_velocity_1e5_m_per_s": 5.19, "resistivity_times_mean_free_path_1e-16_ohm_m2": 8.24, "lowest_plasma_frequency_eV": 5.86, "highest_plasma_frequency_eV": 5.9, "resistivity_times_mean_free_path_along_best_axis_1e-16_ohm_m2": 7.52, "resistivity_times_mean_free_path_along_worst_axis_1e-16_ohm_m2": 8.65}, "ground_state": {"method": "r²SCAN", "program": "dft", "energy_above_hull_meV_per_atom": 52, "magnetic_order": "none"}, "notes_on_the_results": {"notes": ["The plasma frequency is 5.90 eV in the ab plane and 5.86 along c, with a root mean square of 5.89. On their own k-mesh, these sums have 0.74 states per eV and atom at the Fermi level.", "The resistivity times λ is 8.65 × 10⁻¹⁶ Ω m² in the ab plane and 7.52 along c, with a harmonic mean of 8.24."]}, "run_times": {"this_property": ["r²SCAN single point with band energies, 2 runs (7 atoms, 392 k-points): 13 s (bands at 84 k-points) and 14 s (bands at 192 k-points) on 4 vCPUs (Intel Xeon).", "r²SCAN single point with band energies, 9 runs (7 atoms, 392 k-points): from 7 s to 19 s (both of those: bands at 320 k-points) on 16 vCPUs, summing to 99 s.", "BoltzTraP2, band interpolation and Boltzmann transport, 4 runs (7 atoms): from 8 s (5 bands, 84 irreducible k-points) to 22 s (6 bands, 1,183 irreducible k-points) on 4 vCPUs (AMD EPYC), summing to 56 s.", "BoltzTraP2, band interpolation and Boltzmann transport (7 atoms, 6 bands, 3,240 irreducible k-points): 61 s on 32 vCPUs (AMD EPYC).", "Together these used 64 vCPU-minutes."]}}